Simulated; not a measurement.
{"formula": "La2MgN2I2", "space_group": "I4/mmm", "property": "spin–orbit splittings at the band edges", "method": {"name": "r²SCAN with spin–orbit coupling", "program": "dft", "known_error": "In our tests on 11 semiconductors with no atom heavier than tellurium, r²SCAN's split-off energies were typically 5% under the measured ones (in Carrier and Wei, arXiv:cond-mat/0403409), while its gaps are usually too narrow, and its spin splittings have had only one test against measurement (Sakano et al., arXiv:1205.3005)."}, "notes": ["The bands, and so the gap, were made self-consistent with spin–orbit coupling, with no atom moved.", "The crystal has an inversion, which with time reversal keeps every level twofold, so no band's spins are split.", "Coordinates of k are in the reciprocal axes of the conventional cell."], "caution": "The crystal's structure or ground state is in some doubt; see the notes after the results.", "structure": {"cell": {"a": 4.175, "c": 19.304}, "sites": [["La", "4e", 0, 0, 0.4209], ["Mg", "2a", 0, 0, 0], ["N", "4c", 0, 0.5, 0], ["I", "4e", 0, 0, 0.1721]], "relaxed_in": "r²SCAN+rVV10", "starting_structure": "a calculated one from the Alexandria database"}, "values": {"r²SCAN_gap_without_the_coupling_eV": 0.79, "r²SCAN_gap_with_the_coupling_eV": 0.79, "valence_top_at": "zone-boundary point k = (0.5, 0.5, 0)", "conduction_bottom_at": "zone-boundary point k = (0, 0, 1)", "valence_spin_splitting_meV": 0, "valence_spin_splitting_coefficient_α_eV_Å": 0, "conduction_spin_splitting_meV": 0, "conduction_spin_splitting_coefficient_α_eV_Å": 0}, "ground_state": {"method": "r²SCAN+rVV10", "program": "dft", "energy_above_hull_meV_per_atom": 8, "magnetic_order": "none"}, "notes_on_the_results": {"notes": ["Without the coupling, neither edge is a threefold level that lies clear of the other bands, so no split-off energy is given.", "The remaining notes are on the crystal's structure and ground state.", "At its size, the gap in r²SCAN+rVV10 is typically 20 to 40% too narrow, by our tests, and can be under half the real one."]}, "run_times": {"this_property": ["r²SCAN single point, 2 runs (7 atoms): 11 s (64 k-points) and 17 s (243 k-points) on 4 vCPUs (Intel Xeon).", "r²SCAN single point with band energies, 2 runs (7 atoms, 128 k-points): 7 s (bands at 32 k-points) and 26 s (bands at 94 k-points) on 4 vCPUs (Intel Xeon).", "r²SCAN+SOC single point with band energies (7 atoms, 100 k-points, with a search for the band edges over many further k-points): 15 s on 16 vCPUs (Intel Xeon).", "Together these used 8.1 vCPU-minutes."]}}